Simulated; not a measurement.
{"formula": "Li2WO4", "space_group": "R-3", "property": "phonon spectrum", "method": {"name": "harmonic phonons by finite displacements in r²SCAN", "program": "The DFT code for the forces and phonopy 4.13 for the interpolation, with our own scripts for the force constants and sums", "known_error": "In our tests of r²SCAN on insulators without moments, the highest optical frequency at Γ, without any longitudinal shift, was typically 1.3% from the measured one (91 crystals) and the entropy at 298 K 1.2% (62), with nine in ten within about 6 and 4%, but one soft polar mode was 30% too low."}, "notes": ["The force constants are from frozen waves at 4 distinct wavevectors, on a superlattice that is at least 17 Å across.", "The LO–TO splitting is from Born charges and ε∞ found by perturbation theory with r²SCAN.", "The sums over the modes are given whether or not the crystal survives to each temperature, and leave out anharmonicity and thermal expansion.", "An instability between the calculated wavevectors could be missed, as could a weak one to a uniform strain.", "The Debye temperature is that of a Debye spectrum with the same mean frequency, and can lie far from the usual one, which rests on the sound waves.", "The dispersion's lines are in the reciprocal axes of the conventional cell, and run from Γ up to the wave that doubles the primitive cell. A point with * is interpolated, which is least sure for the lowest branches, and can make a real mode imaginary. At ζ = 0 the longitudinal modes have their shift for that direction. Only the lowest and the highest modes are listed, and … stands for the rest.", "Wavevectors q are in the reciprocal axes of the conventional cell. After ≡ comes the shortest equivalent one.", "The values leave out spin–orbit coupling.", "The remaining notes are on the crystal's structure and ground state.", "In a wide-gap oxide of Ti, V, Nb, Ta, Mo or W, the gap in r²SCAN is typically 0 to 15% below the measured edge of absorption, by our tests."], "values": {"has_imaginary_modes": false, "highest_frequency_cm-1": 958, "optical_frequencies_at_gamma_cm-1": [46, 46, 57, 66, 72, 72, 72, 72, 79, 84, 84, 84, 91, 93, 93, 122, 126, 131, 131, 140, 151, 151, 161, 161, 165, 174, 174, 186, 186, 210, 217, 218, 218, 268, 274, 276, 276, 287, 301, 301, 302, 302, 304, 307, 307, 313, 313, 313, 323, 323, 323, 328, 337, 337, 339, 339, 343, 349, 349, 353, 357, 357, 358, 384, 384, 386, 400, 400, 401, 416, 416, 418, 418, 421, 430, 435, 442, 442, 446, 450, 452, 452, 452, 454, 454, 458, 461, 461, 467, 467, 474, 480, 480, 487, 492, 492, 506, 515, 515, 825, 825, 825, 834, 834, 835, 838, 849, 849, 850, 853, 853, 869, 882, 882, 894, 894, 894, 951, 954, 954, 957, 958, 958], "frequencies_at_zone_boundary_cm-1": {"q = (0, 1/2, 1) ≡ (1/2, 1/2, 0)": [31, 41, 48, 48, 60, 64, 65, 67, 69, 71, 76, 79, 80, 82, 86, 88, 93, 101, 130, 132, 134, 142, 145, 148, 158, 158, 165, 166, 172, 174, 183, 186, 197, 218, 220, 236, 259, 261, 277, 278, 279, 282, 291, 291, 296, 299, 305, 310, 311, 317, 317, 319, 322, 328, 330, 332, 332, 338, 341, 343, 345, 350, 352, 355, 369, 372, 387, 394, 397, 401, 404, 404, 414, 416, 419, 420, 429, 430, 439, 439, 442, 443, 444, 446, 447, 452, 456, 456, 457, 458, 467, 468, 477, 480, 480, 484, 497, 497, 503, 512, 520, 525, 822, 829, 832, 835, 835, 837, 839, 843, 844, 853, 858, 859, 877, 889, 894, 896, 914, 914, 952, 954, 955, 956, 957, 958], "q = (1/2, 0, 1/2)": [41, 41, 48, 49, 56, 61, 65, 66, 69, 75, 76, 78, 80, 82, 89, 90, 95, 95, 131, 133, 136, 139, 144, 146, 157, 157, 159, 168, 174, 177, 198, 201, 203, 207, 221, 226, 263, 269, 271, 280, 281, 287, 290, 296, 297, 300, 305, 306, 307, 308, 311, 320, 321, 323, 325, 327, 332, 337, 339, 342, 346, 351, 352, 362, 370, 370, 388, 391, 396, 398, 406, 413, 418, 423, 425, 426, 428, 431, 438, 438, 440, 442, 443, 445, 447, 452, 452, 455, 460, 462, 462, 465, 470, 472, 478, 487, 489, 490, 518, 520, 524, 529, 827, 827, 832, 834, 839, 840, 840, 847, 847, 848, 860, 862, 871, 874, 901, 902, 906, 914, 953, 954, 955, 955, 956, 957], "q = (0, 0, 3/2) ≡ (0, 1, 1/2)": [56, 57, 58, 58, 61, 61, 68, 68, 68, 68, 72, 81, 87, 87, 94, 95, 95, 95, 131, 136, 146, 146, 155, 155, 159, 159, 161, 166, 169, 169, 204, 204, 208, 209, 209, 217, 257, 265, 265, 271, 271, 278, 283, 283, 289, 289, 300, 300, 314, 314, 316, 316, 320, 324, 324, 325, 330, 330, 334, 343, 362, 362, 368, 373, 373, 375, 396, 396, 398, 403, 404, 404, 420, 420, 427, 427, 428, 429, 440, 440, 440, 441, 441, 444, 446, 446, 448, 454, 454, 458, 466, 466, 469, 473, 478, 478, 509, 509, 512, 515, 519, 519, 825, 830, 834, 834, 836, 836, 842, 842, 845, 846, 847, 847, 895, 898, 898, 899, 907, 907, 954, 954, 954, 955, 957, 957]}, "dispersion_cm-1": {"(ζ, 0, 0)": {"ζ = 0": [0, 0, 0, 46, 46, 57, 66, 72, 72, 72, 72, 79, 84, 84, 84, 91, 93, 93, 122, 126, 131, 131, 140, "…", 951, 954, 955, 957, 958, 958], "ζ = 3/4*": [37, 39, 54, 55, 58, 61, 62, 64, 68, 71, 73, 77, 80, 86, 86, "…", 954, 955, 957, 957, 958], "ζ = 3/2": [31, 41, 48, 48, 60, 64, 65, 67, 69, 71, 76, 79, 80, 82, 86, "…", 954, 955, 956, 957, 958]}, "(ζ, ζ, 0)": {"ζ = 0": [0, 0, 0, 46, 46, 57, 66, 72, 72, 72, 72, 79, 84, 84, 84, 91, 93, 93, 122, 126, 131, 131, 140, "…", 951, 954, 955, 957, 958, 958], "ζ = 1/3*": [25, 30, 48, 54, 58, 62, 64, 68, 69, 70, 70, 75, 82, 85, 86, "…", 954, 955, 956, 957, 958], "ζ = 1/2": [31, 41, 48, 48, 60, 64, 65, 67, 69, 71, 76, 79, 80, 82, 86, "…", 954, 955, 956, 957, 958]}, "(0, 0, ζ)": {"ζ = 0": [0, 0, 0, 46, 46, 57, 66, 72, 72, 72, 72, 79, 84, 84, 84, 91, 93, 93, 122, 126, 131, 131, 142, 151, 151, "…", 917, 951, 954, 954, 957, 958, 958], "ζ = 3/4*": [47, 49, 49, 55, 55, 56, 60, 60, 69, 69, 69, 82, 85, 87, 87, 92, 92, 93, 127, 132, 132, 144, "…", 910, 910, 953, 954, 954, 955, 957, 957], "ζ = 3/2": [56, 57, 58, 58, 61, 61, 68, 68, 68, 68, 72, 81, 87, 87, 94, 95, 95, 95, 131, 136, 146, 146, "…", 907, 907, 954, 954, 954, 955, 957, 957]}}, "density_of_states": {"bin_width_cm-1": 50, "percent_of_modes": [2, 12, 5, 7, 3, 7, 12, 7, 12, 10, 3, 0, 0, 0, 0, 0, 7, 5, 2, 5]}, "mean_frequency_cm-1": 407, "mean_frequency_by_element_cm-1": {"Li": 404, "W": 190, "O": 462}, "debye_temperature_of_the_mean_frequency_K": 780, "widest_gap_cm-1": 289, "branch_groups": [{"branches": 18, "range_cm-1": [0, 103], "kinetic_energy_percent": {"W": 74, "O": 24}}, {"branches": 18, "range_cm-1": [120, 241], "kinetic_energy_percent": {"O": 86}}, {"branches": 30, "range_cm-1": [257, 377], "kinetic_energy_percent": {"O": 66, "Li": 29}}, {"branches": 36, "range_cm-1": [383, 533], "kinetic_energy_percent": {"Li": 70, "O": 29}}, {"branches": 18, "range_cm-1": [822, 926], "kinetic_energy_percent": {"O": 88, "W": 11}}, {"branches": 6, "range_cm-1": [951, 958], "kinetic_energy_percent": {"O": 99}}], "zero_point_energy_meV_per_atom": 75.6, "vibrational_free_energy_meV_per_atom": {"50 K": 75, "100 K": 73, "200 K": 64, "298 K": 47, "600 K": -37, "1000 K": -203}, "vibrational_entropy_J_per_K_mol_atoms": {"50 K": 2.0, "100 K": 5.5, "200 K": 12.9, "298 K": 19.3, "600 K": 33.6, "1000 K": 45.5}, "isochoric_heat_capacity_J_per_K_mol_atoms": {"50 K": 3.3, "100 K": 7.3, "200 K": 14.1, "298 K": 17.9, "600 K": 22.5, "1000 K": 24.0}, "isochoric_specific_heat_at_298_K_J_per_g_K": 0.48, "mean_on_site_force_constant_N_per_m": {"Li": 71, "W": 1087, "O": 285}, "rms_displacement_along_one_axis_at_298_K_Å": {"Li": 0.124, "W": 0.095, "O": 0.12}, "rms_displacement_along_one_axis_at_0_K_Å": {"Li": 0.083, "W": 0.034, "O": 0.063}, "rms_displacement_by_axis_at_298_K_Å": {"Li": {"c": 0.116, "perpendicular to c": 0.127}, "W": {"c": 0.087, "perpendicular to c": 0.099}, "O": {"c": 0.111, "perpendicular to c": 0.125}}}, "measured": ["Measured: Debye temperature 172 K (effective value from 183W recoil-free fraction, anhydrous, Mössbauer recoil-free fraction).", "Measured: Debye temperature 205 K (powder, X-ray diffraction).", "Measured: standard entropy 113 J/(mol K) (hexagonal, 298 K).", "Measured: standard entropy 113 J/(mol K), or 16.1 J/(K·mol of atoms) (trigonal)."], "structure": {"cell": {"a": 14.336, "c": 9.553}, "sites": [["Li", "18f", 0.0191, 0.2112, 0.4135], ["Li", "18f", 0.0241, 0.2148, 0.085], ["W", "18f", 0.0202, 0.2157, 0.7493], ["O", "18f", 0.0008, 0.3287, 0.7477], ["O", "18f", 0.0913, 0.2166, 0.9034], ["O", "18f", 0.0884, 0.2143, 0.5942], ["O", "18f", 0.098, 0.2073, 0.2495]], "relaxed_in": "r²SCAN", "starting_structure": "a measured one from the Crystallography Open Database"}, "ground_state": {"method": "r²SCAN", "program": "dft", "energy_above_hull_meV_per_atom": 0, "magnetic_order": "none"}, "notes_on_the_results": {"notes": ["The optical frequencies at Γ are without the shift of the longitudinal modes, which takes none above the highest.", "The zone's boundary is listed only where a wave doubles the cell. The softest mode there has 71% of its kinetic energy on W and 24% on O, and moves the atoms mostly perpendicular to c. O moves furthest."]}, "run_times": {"this_property": ["r²SCAN single point, 190 runs: from 13 s (42 atoms, 32 k-points) to 74 s (84 atoms, 16 k-points) on 16 vCPUs, summing to 90 min.", "r²SCAN DFPT permittivity and Born charges with their ground state (42 atoms, 3×3×3 k-mesh, further k-points of its own for the field's response): 15 s on 16 vCPUs (AMD EPYC).", "phonopy, phonon spectrum and thermal properties from given force constants (42 atoms): 9 s on 4 vCPUs (AMD EPYC).", "phonopy, phonon density of states from given force constants (42 atoms): 4 s on 4 vCPUs (AMD EPYC).", "phonopy, phonon dispersion from given force constants (42 atoms): 2 s on 4 vCPUs (AMD EPYC).", "Together these used 24 vCPU-hours."]}}